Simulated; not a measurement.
{"formula": "Cs5AgBr4", "space_group": "I4/mmm", "property": "relaxed structure and formation energy", "method": {"name": "r²SCAN+rVV10", "program": "dft"}, "notes": ["A learned potential took the relaxation's first steps, and DFT finished it. No distortion of lower symmetry was looked for, except any that an order of spins or orbitals brings, so the crystal may be unstable against one.", "The hull is built from a list of measured and predicted phases of these elements, in the same method. Most of those were relaxed by a learned potential and then loosely by DFT, which in a few left the potential's cell as it was.", "In our tests the cohesive energies of 22 transition metals missed by 0.4 eV per atom on average, and a compound carries its elements' errors in proportion.", "A label such as Cs1 counts that element's sites, in the structure's order.", "The formation energy is relative to bcc Cs, fcc Ag and solid Br₂.", "Our list of phases has no other structure of this formula, so none was compared.", "r²SCAN+rVV10 puts Cu's and Ag's filled d levels too high, so such a compound's gap is typically 1 to 2 eV too narrow, and can close."], "structure": {"cell": {"a": 5.13, "c": 36.317}, "sites": [["Cs", "2a", 0, 0, 0], ["Cs", "4e", 0, 0, 0.2], ["Cs", "4e", 0, 0, 0.3984], ["Ag", "2b", 0, 0, 0.5], ["Br", "4e", 0, 0, 0.1003], ["Br", "4e", 0, 0, 0.2993]], "relaxed_in": "r²SCAN+rVV10", "before_relaxation": {"source": "a calculated one from the Alexandria database", "space_group": "I4/mmm", "cell": {"a": 5.261, "c": 37.255}, "sites": [["Cs", "2a", 0, 0, 0], ["Cs", "4e", 0, 0, 0.2003], ["Cs", "4e", 0, 0, 0.3976], ["Ag", "2b", 0, 0, 0.5], ["Br", "4e", 0, 0, 0.101], ["Br", "4e", 0, 0, 0.2991]]}}, "values": {"formation_energy_eV_per_atom": -1.563, "energy_above_hull_meV_per_atom": 84, "cohesive_energy_eV_per_atom": 2.86, "band_gap_eV": 1.71, "gap_is_direct": true, "least_direct_gap_eV": 1.71, "density_g_per_cm3": 3.79, "volume_Å3_per_atom": 47.79, "magnetic_order": "none", "dimensions_of_bonding": 3, "is_polar": false, "nearest_neighbours_Å": {"Cs–Br": 3.6, "Cs–Ag": 3.63}, "neighbours": {"Cs1": "4 Ag at 3.63 Å and 2 Br at 3.64 Å", "Cs2": "6 Br (1 at 3.61, 1 at 3.62 and 4 at 3.63 Å) [CsBr₆ octahedron]", "Cs3": "5 Br (1 at 3.60 and 4 at 3.63 Å) and 1 Ag at 3.69 Å", "Ag": "6 Cs (4 at 3.63 and 2 at 3.69 Å) [octahedron]", "Br1": "6 Cs (1 at 3.62, 4 at 3.63 and 1 at 3.64 Å)", "Br2": "6 Cs (1 at 3.60, 1 at 3.61 and 4 at 3.63 Å)"}, "lowest_mixture_of_other_formulas": [{"formula": "CsBr", "space_group": "Pm-3m", "share_of_atoms": 0.8, "formation_energy_eV_per_atom": -2.06, "structure_is_from": "the Materials Project"}, {"formula": "Ag", "share_of_atoms": 0.1}, {"formula": "Cs", "share_of_atoms": 0.1}], "energy_above_that_mixture_meV_per_atom": 84}, "notes_on_the_results": {"notes": ["The relaxed crystal is itself among the listed phases, one from Alexandria.", "No moments survive from a start with parallel spins.", "The band gap is direct, at the zone-boundary point k = (0.5, 0, 0.5). Here k is in the reciprocal axes of the conventional cell."], "on_the_method": {"known_error": "On compounds with a large volume per atom in our tests, it missed measured formation enthalpies by 0.06 eV per atom and volumes by 1.7% on average. Its competing phases and elements may have used any of our builds. Put on one zero, their energies agreed within 0.13 meV per atom in nine of ten, but about one magnetic run in fifty ended in another state."}}, "run_times": {"relaxation_and_ground_state": ["The learned potential PET-MAD, first guess at the structure, which DFT may not use (10 atoms): 11 s on 4 vCPUs (Intel Xeon).", "r²SCAN+rVV10 single point (10 atoms, 25 k-points, spin-polarised): 12 s on 4 vCPUs (Intel Xeon).", "r²SCAN+rVV10 relaxation (10 atoms, 25 k-points, 5 steps): 11 s on 4 vCPUs (AMD EPYC).", "r²SCAN+rVV10 relaxation (10 atoms, 81 k-points, 2 steps): 6 s on 16 vCPUs (Intel Xeon).", "r²SCAN+rVV10 single point with band energies (10 atoms, 25 k-points, bands at 30 k-points): 8 s on 16 vCPUs (Intel Xeon).", "r²SCAN+rVV10 single point with band energies (10 atoms, 25 k-points, bands at 14 k-points): 17 s on 4 vCPUs (Intel Xeon).", "Together these used 7.1 vCPU-minutes."]}}